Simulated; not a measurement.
{"formula": "Fe3Al", "space_group": "Fm-3m", "property": "relaxed structure and ground state", "method": {"name": "r²SCAN", "program": "dft", "in_general": "The crystal is relaxed with density functional theory in a plane-wave PAW code, using r²SCAN, a meta-GGA functional, with spin. DFT starts from a learned potential's guess (PET-MAD or PET-OMat) where that lies near the starting structure, and from the starting structure too where the guess goes far. A few collinear magnetic orders are tried wherever a moment survives, and the relaxation keeps the starting symmetry unless such an order lowers it. All this is at 0 K, for perfectly ordered crystals, without zero-point energy, spin–orbit coupling, a Hubbard U or long-range dispersion forces.", "caveats": ["In our tests r²SCAN made most magnetic metals' net moments too large, a few by over half. A weak moment can be several times too large, and even a large one may not be real.", "r²SCAN puts the magnetic metals Cr, Fe and Co too low in energy beside many of their compounds, so one that has been made can seem unstable, most of all where that element is among its competing phases. In our tests, the formation energies of CoSb, Co₂P, Zr₂Co, HfCo₂, FeGe, FeSi and Cr₃Si lay about 0.1 to 0.2 eV per atom above measured ones, but those of Pt's alloys with Cr or Fe (CrPt₃, FePt, FePt₃ and Fe₃Pt) lay about as far below."]}, "notes": ["r²SCAN puts the magnetic metals Cr, Fe and Co too low in energy beside many of their compounds, so one that has been made can seem unstable, most of all where that element is among its competing phases. In our tests, the formation energies of CoSb, Co₂P, Zr₂Co, HfCo₂, FeGe, FeSi and Cr₃Si lay about 0.1 to 0.2 eV per atom above measured ones, but those of Pt's alloys with Cr or Fe (CrPt₃, FePt, FePt₃ and Fe₃Pt) lay about as far below.", "In our tests r²SCAN made most magnetic metals' net moments too large, a few by over half. A weak moment can be several times too large, and even a large one may not be real."], "structure": {"cell": {"a": 5.785}, "sites": [["Fe", "4a", 0, 0, 0], ["Fe", "8c", 0.25, 0.25, 0.25], ["Al", "4b", 0.5, 0.5, 0.5]], "relaxed_in": "r²SCAN", "starting_structure": "a calculated one from the Materials Project", "before_relaxation": {"space_group": "Fm-3m", "cell": {"a": 5.774}, "sites": [["Fe", "4a", 0, 0, 0], ["Fe", "8c", 0.25, 0.25, 0.25], ["Al", "4b", 0.5, 0.5, 0.5]]}}, "values": {"volume_Å3_per_atom": 12.1, "density_g_per_cm3": 6.67, "formation_energy_eV_per_atom": -0.142, "cohesive_energy_eV_per_atom": 4.54, "band_gap_eV": 0.0, "magnetic_order": "ferromagnetic", "net_spin_moment_μB_per_formula_unit": 7.43, "largest_atomic_spin_moment_μB": 2.64}, "notes_on_the_results": {"notes": ["Relaxed Fe₃Al: space group Fm-3m, 4 atoms in the primitive cell, 12.10 Å³ per atom, 6.67 g/cm³", "Neighbours: Fe1 has 8 Fe at 2.50 Å and 6 Al at 2.89 Å. Fe2 has 10 Fe (4 at 2.50 and 6 at 2.89 Å) and 4 Al at 2.50 Å. Al has 14 Fe (8 at 2.50 and 6 at 2.89 Å).", "Formation energy: −0.142 eV per atom, from ferromagnetic bcc Fe (space group Im-3m) and fcc Al (space group Fm-3m).", "Magnetism: ferromagnetic, with a net moment of 7.43 μB per formula unit (μ₀M = 1.788 T). The moments within atomic spheres, whose radii are about 0.4 of each atom's shortest bond and so grow with it, are Fe1 2.64, Fe2 2.64, Al −0.11 μB.", "This is the lowest state found from nine collinear starts. On the structure relaxed from parallel spins, rougher runs with fewer k-points give the states these energies in meV per Fe, by the share of pairs that are opposed: parallel, 0; 1/4 of Fe1–Fe2 at 2.50 Å and 1/3 of Fe2–Fe2 at 2.89 Å, +109; 1/4 of Fe1–Fe2 at 2.50 Å and half of Fe2–Fe2 at 2.89 Å, +130; all of Fe1–Fe2 at 2.50 Å and none of Fe2–Fe2 at 2.89 Å, +463. With each relaxed and with the full k-points, the best other state of this shape lies 121 meV per Fe higher. One opposed order ends in a cell of another shape, which differs from this one by a strain of up to 11%, and lies 65 meV per Fe above this state. That isn't a coupling of the spins, and isn't counted as one. An order that turns over less often, as with two layers up and two down, or unevenly, as with one spin in four, lies closer to parallel spins, at +65 meV per Fe with the full k-points, but isn't counted as the best other state. The list leaves out further states, from +164 up.", "Band gap (r²SCAN): none, so it is a metal. The density of states at the Fermi level, averaged over about 0.1 eV, is 1.13 per eV per atom. Its spin polarisation is 71%, in favour of the minority spin."]}, "run_times": {"this_calculation": ["r²SCAN single point, 11 runs: from 3 s (4 atoms, 6×6×6 k-mesh, spin-polarised) to 13 s (8 atoms, 864 k-points, spin-polarised) on 4 vCPUs, summing to 68 s.", "r²SCAN single point, 2 runs (16 atoms, spin-polarised): 6 s (216 k-points, light settings) and 26 s (480 k-points) on 16 vCPUs.", "r²SCAN relaxation, 3 runs (spin-polarised): from 6 s (4 atoms, 9×9×9 k-mesh, 6 steps) to 48 s (8 atoms, 500 k-points, 7 steps) on 4 vCPUs, summing to 67 s.", "r²SCAN relaxation, 3 runs (spin-polarised): from 10 s (8 atoms, 392 k-points, 7 steps) to 67 s (16 atoms, 210 k-points, 11 steps) on 16 vCPUs, summing to 1.7 min.", "r²SCAN single point with band energies (4 atoms, 16×16×16 k-mesh, bands at 145 k-points, spin-polarised): 9 s on 4 vCPUs (Intel Xeon 6975P-C).", "Together these used 46 vCPU-minutes."]}}